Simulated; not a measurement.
{"property": "capture of carriers at a defect's level", "host": "α-quartz SiO₂", "formula": "SiO2", "space_group": "P3_221", "defect": "B on a site of Si next to N on a site of O", "symbol": "B_Si–N_O", "level": "(0/-1)", "series": ["Capture at the levels of B_Si–N_O in α-quartz SiO₂", "Capture at the (0/-1) level of B_Si in α-quartz SiO₂, alone and with a neighbouring defect", "Capture at the (0/-1) level of N_O in α-quartz SiO₂, alone and with a neighbouring defect"], "method": "Every value is calculated by DFT, and not measured, in our plane-wave PAW DFT code. Each is under its method's name: the screened hybrid HSE06; DD-r²SCAN, which is r²SCAN with a share of 1/ε∞ = 0.417 of unscreened exact exchange; the middle-range hybrid HISS; or plain r²SCAN, whose gap is too narrow. The cell has 144 sites, on r²SCAN's lattice, with one mean-value k-point and smooth cutoffs centred on 510 eV (HSE06 and HISS) and 540 eV (DD-r²SCAN and r²SCAN). Each charge's start came from a search of many sites, shapes and spins in r²SCAN and HSE06, on an earlier build. HSE06 relaxed those starts. To find two states that a downhill path joins, one charge's structure is then given the other charge and relaxed. Each method relaxed both states at those spins, and followed each along the line through the minima, with closed shells kept unpolarised. Lower electronic states were searched for at both minima's structures, and not at the other points. The points take a looser SCF tolerance than the default, which moved a test's energy by under 0.2 meV. Where the carrier leaves its orbital on the defect, the difference of the two curves is extended as a straight line. Levels have Kumagai and Oba's correction (Phys. Rev. B 89, 195205), and count from that method's own band edges. The ions beyond the cell are added, as a second vibration that a point charge displaces, to the relaxation energies, Huang–Rhys factors, light, barriers and cross-sections. Cross-sections follow Alkauskas, Yan and Van de Walle (Phys. Rev. B 90, 075202), on each method's anharmonic curves. All take HSE06's electron–phonon coupling with the bands within 26 meV of the edge, uncorrected for the cell's charge, and a point charge's Sommerfeld factor at HSE06's harmonic mean mass. That analysis is by our own code. There is no spin–orbit coupling, dispersion term, vibrational entropy or narrowing of the gap by vibrations.", "lab_check": {"result": "This kind missed most of the marks that were set before it was compared with measurements. Only its levels passed. The figures are HSE06's, mostly for Si, Ge and GaN, and no gate oxide or silicon nitride was checked.", "levels": "Passed in HSE06 and DD-r²SCAN, and missed in the other two. 55 of 57 were found, and missed by 0.13 eV on average (10% of the gap), and by up to 0.67. DD-r²SCAN's missed by 0.13, HISS's by 0.18 and r²SCAN's by 0.28. Differences within a host missed by 0.14 eV, which is 90% of their mean size, though those over 0.2 eV had the right sign in 93% of pairs. The only three in oxides (Ga₂O₃ and ZnO) were all about 0.4 eV too shallow (34 to 71% of their depth). HSE06's gaps of GaN and AlN are 8% too narrow, and the other hybrids' 5 to 16% too wide. Oxides' gaps may be further off.", "relaxation_energies": "Missed. 20 were too large by 0.17 eV on average (53% of the measured mean), as an offset and not a factor, and the other hybrids' were larger still. In GaN about 0.07 eV of that comes from how the measured ones are defined. Changes within a host were good to 28%, and those over 0.1 eV had the right sign in 96% of pairs. Ten phonon energies were 37% too low, largely as they leave out the ions beyond the cell.", "light": "Missed. All 16 energies were too low, by 0.45 eV on average (17%; DD-r²SCAN's missed by 12% and HISS's by 11%) and by up to 1.3 in ZnO, though changes over 0.2 eV within a host all had the right sign. Ten widths in GaN were within 11% on average, but their order was unreliable.", "cross_sections": "Missed badly. 30 of 44 got a value. The 16 that release under three times their relaxation energy were off by a median factor of 10, and by up to 10⁵. The other 14 were off by a median factor of about 6,000, and by up to 10¹⁰ or more, nearly all too low, as were all 7 at attractive centres.", "barriers": "Missed. The cross-sections' own had a value for only 11, which missed by 0.02 eV on average, or as much as their size. Of the 16 classical barriers on the curves, 8 were under 0.1 eV, and the rest were 0.12 to 2.3 eV. So a high barrier or a small cross-section here doesn't show that the real capture is slow."}, "known_error": "A random sample, of 69 levels of 25 defects, was repeated in HSE06 in a cell about twice as large, at one k-point. In gaps over 2 eV the levels moved by 0.3% of the gap on average, the relaxation energies by 1.5% of their mean and the barriers by 5% of theirs. In narrower gaps those were 1.3%, 7% and 27%, the last mostly in a few cases. Cross-sections typically moved under twofold, but at worst by over 10⁵ (in Ge). By the later, fuller set of those repeats, about one in nine distances between the minima, and one in seven Huang–Rhys factors, moved by 10% or more. Searching 26 crossings in all coordinates changed their barriers by about 20% of their mean, and lowered 5 by over 0.1 eV. In a small cell, VASP's HSE06 repeated 172 sums of the two relaxation energies to 0.3% of their mean in the wider gaps, and to 0.5% in the narrower. In one more it ended in another electronic state, and was 55% higher. A barrier that rests on an extended curve is rough. Searching 61 defects again, with three times the random moves, found a lower state at 7 of their 183 stable charges (4%).", "definitions": "Q is the mass-weighted distance along the straight line from the higher charge's minimum (x = 0) to the lower's (x = 1). A charge's relaxation energy is its energy at the other's structure above its own minimum. Its phonon energy is from the cell's curvature along Q about that minimum, and its Huang–Rhys factor counts the phonons in its relaxation. A barrier on the curves is the least classical energy at which the two states meet, with the carrier at its band's edge. Tunnelling or a crossing off the line can make a real activation energy far lower, and a repulsive centre's field adds to it. Marcus's is (released − λ)²/4λ, for the mean relaxation energy λ, where the two are within twofold. A capture is inverted if it releases more than the final charge's relaxation energy. Light's energies are vertical ones, between the level and that band's edge. They're given where they lie in the gap and both charges keep the carrier on the defect, and don't show that it glows. A width is at half height, for a Gaussian. It takes one vibration along the line for all those in the cell, and so is narrower than they would give wherever soft and stiff ones both take part. A cross-section is for direct capture by many phonons alone, into one final structure, and is the coefficient over √(3kT/m), with the density-of-states mass. It leaves out capture through excited or hydrogen-like states, other vibrations, Auger capture and light, so a real one can be far larger. The carrier is taken to be in its band, though many oxides trap holes by themselves. A host's atom between the sites, with an empty site beside it, has sometimes just swung aside by about 1 Å, with its bonds whole. A small v is a vacancy.", "notes_with_values_in_HSE06_unless_they_name_another_method": ["Some of these results are doubtful; see the notes after them."], "band_gap_eV": {"HSE06": 7.82, "DD-r²SCAN": 10.58, "HISS": 8.97, "r²SCAN": 6.61}, "level_above_valence_band_eV": {"HSE06": 3.4, "DD-r²SCAN": 5.24, "HISS": 4.12, "r²SCAN": 2.55}, "distance_between_the_minima_u½Å": {"HSE06": 2.08, "DD-r²SCAN": 2.14, "HISS": 2.13, "r²SCAN": 2.01}, "longest_move_of_an_atom_Å": {"HSE06": 0.29, "DD-r²SCAN": 0.27, "HISS": 0.27, "r²SCAN": 0.29}, "part_of_each_relaxation_energy_from_ions_beyond_the_cell_eV": 0.33, "states": [{"charge": 0, "net_spin_μB": 2, "structure_in_HSE06": "One B lies on a 4-fold site of Si, with 3 O at 1.42 to 1.43 Å and 1 N at 1.64 Å. One N lies on a 2-fold site of O, with 1 B at 1.64 Å and 1 Si at 1.79 Å. Those two atoms are 1.64 Å apart.", "relaxation_energy_eV": {"HSE06": 1.43, "DD-r²SCAN": 1.6, "HISS": 1.57, "r²SCAN": 1.27}, "phonon_energy_meV": {"HSE06": 46, "DD-r²SCAN": 46, "HISS": 46, "r²SCAN": 44}, "Huang_Rhys_factor": {"HSE06": 27.0, "DD-r²SCAN": 30.0, "HISS": 29.0, "r²SCAN": 24.0}}, {"charge": -1, "net_spin_μB": 1, "structure_in_HSE06": "One B lies on a 4-fold site of Si, with 3 O at 1.47 Å and 1 N at 1.53 Å. One N lies on a 2-fold site of O, with 1 B at 1.53 Å and 1 Si at 1.69 Å. Those two atoms are 1.53 Å apart.", "relaxation_energy_eV": {"HSE06": 1.59, "DD-r²SCAN": 1.75, "HISS": 1.72, "r²SCAN": 1.47}, "phonon_energy_meV": {"HSE06": 51, "DD-r²SCAN": 53, "HISS": 53, "r²SCAN": 49}, "Huang_Rhys_factor": {"HSE06": 28.0, "DD-r²SCAN": 29.0, "HISS": 29.0, "r²SCAN": 26.0}}], "electron_capture": {"reaction": "B_Si–N_O(0) + e⁻ → B_Si–N_O(-1)", "centre": "neutral", "energy_released_eV": {"HSE06": 4.42, "DD-r²SCAN": 5.34, "HISS": 4.85, "r²SCAN": 4.06}, "barrier_rests_on_an_extended_curve_in": "HSE06, DD-r²SCAN, HISS and r²SCAN", "Marcus's_barrier_eV": {"HSE06": 1.4, "DD-r²SCAN": 2.0, "HISS": 1.56, "r²SCAN": 1.31}, "emitted_light_eV": {"HSE06": 2.82, "DD-r²SCAN": 3.59, "HISS": 3.13, "r²SCAN": 2.59}, "its_width_at_0_K_eV": {"HSE06": 0.75, "DD-r²SCAN": 0.78, "HISS": 0.78, "r²SCAN": 0.72}, "absorbed_light_that_frees_the_carrier_eV": {"HSE06": 5.85, "DD-r²SCAN": 6.95, "HISS": 6.43, "r²SCAN": 5.33}, "direct_multiphonon_cross_section_at_300_K_cm²": {"HSE06": 5.4e-24, "DD-r²SCAN": "under 1e-24", "HISS": "under 1e-24", "r²SCAN": 2.6e-23}, "in_HSE06": {"coupling_eV_per_u½Å": 0.037, "coupling_taken_at": "B_Si–N_O(-1)", "Sommerfeld_factor_at_300_K": 1.0, "coefficient_at_300_K_cm³_per_s": 9e-17, "cross_section_cm²": {"150 K": "under 1e-24", "450 K": 7.3e-23}, "its_activation_energy_near_300_K_eV": 0.13}}, "hole_capture": {"reaction": "B_Si–N_O(-1) + h⁺ → B_Si–N_O(0)", "centre": "attractive", "energy_released_eV": {"HSE06": 3.4, "DD-r²SCAN": 5.24, "HISS": 4.12, "r²SCAN": 2.55}, "barrier_rests_on_an_extended_curve_in": "DD-r²SCAN, HISS and r²SCAN", "barrier_on_the_curves_eV": {"DD-r²SCAN": "over 2.5"}, "Marcus's_barrier_eV": {"HSE06": 0.59, "DD-r²SCAN": 1.89, "HISS": 0.93, "r²SCAN": 0.25}, "emitted_light_eV": {"HSE06": 1.97, "DD-r²SCAN": 3.63, "HISS": 2.55, "r²SCAN": 1.28}, "its_width_at_0_K_eV": {"HSE06": 0.69, "DD-r²SCAN": 0.74, "HISS": 0.73, "r²SCAN": 0.65}, "absorbed_light_that_frees_the_carrier_eV": {"HSE06": 5.0, "DD-r²SCAN": 6.99, "HISS": 5.84, "r²SCAN": 4.02}, "doubts_on_the_cross_section": "With the coupling at B_Si–N_O(-1) instead, HSE06 gives 7.4e-20 cm². An attractive centre often captures much faster through its hydrogen-like states.", "direct_multiphonon_cross_section_at_300_K_cm²": {"HSE06": 9e-19, "DD-r²SCAN": "under 1e-24", "HISS": 2.3e-21, "r²SCAN": 6.5e-16}, "in_HSE06": {"coupling_eV_per_u½Å": 0.027, "coupling_taken_at": "B_Si–N_O(0)", "Sommerfeld_factor_at_300_K": 63.0, "coefficient_at_300_K_cm³_per_s": 5.1e-12, "cross_section_cm²": {"150 K": 7e-19, "450 K": 2.2e-18}, "its_activation_energy_near_300_K_eV": 0.04}}, "agreement_between_methods": {"the_level_lies": {"in the gap's lower half": "HSE06, DD-r²SCAN, HISS and r²SCAN"}, "the_lower_barrier_on_the_curves_is": {"the hole's": "HSE06 and r²SCAN", "the electron's": "DD-r²SCAN and HISS"}, "the_electron's_capture_is": {"inverted": "HSE06, DD-r²SCAN, HISS and r²SCAN"}, "the_hole's_capture_is": {"inverted": "HSE06, DD-r²SCAN, HISS and r²SCAN"}, "range_of_λ_among_the_hybrids_as_percent_of_its_mean": 10}, "atoms_in_HSE06": {"orbital_that_takes_the_carrier": "By Löwdin's projections at x = 0.5 and one k-point, which can make like atoms differ, it has 78% on N1 (mostly p) and 10% on O3 (mostly p), and 0% on the half of the atoms that is furthest from the defect.", "columns": "atom | place at x = 0, in Å from the defect's middle | move to x = 1, in Å | moments at x = 0 and 1, in μB | Bader charges likewise", "nearest_atoms": ["B1 | 0.57 0.21 -0.55 | -0.10 -0.03 0.13 | 0.05 0.04 | 2.45 2.43", "N1 | -0.57 -0.21 0.55 | 0.17 -0.14 0.18 | 1.57 0.76 | -0.90 -1.59", "O1 | 1.78 0.39 0.17 | 0.04 0.02 -0.07 | 0.03 0.02 | -1.64 -1.64", "O2 | 0.54 -0.81 -1.53 | -0.08 -0.02 0.05 | 0.03 0.03 | -1.64 -1.64", "O3 | 0.00 1.45 -0.99 | -0.02 0.00 0.02 | 0.10 0.01 | -1.59 -1.65", "Si1 | -2.12 -0.02 1.42 | 0.18 -0.05 -0.08 | 0.10 0.08 | 3.31 3.30", "O4 | -1.90 1.07 2.55 | 0.00 -0.02 -0.03 | 0.03 0.03 | -1.67 -1.67"]}, "curves_in_HSE06": {"columns": "x | Q in u½Å | the cell's energy in eV above its own minimum, of B_Si–N_O(0) | of B_Si–N_O(-1). Brackets mark a point that the curve leaves out, as one charge's electrons are changing their state there or before it, and a dash one that wasn't obtained.", "points": ["-1.63 | -3.39 | 2.583 | –", "-1.17 | -2.44 | 1.387 | –", "-0.76 | -1.57 | 0.591 | –", "-0.36 | -0.75 | 0.136 | (2.141)", "0.00 | 0.00 | 0.000 | 1.262", "0.25 | 0.52 | 0.068 | 0.723", "0.50 | 1.04 | 0.274 | 0.326", "0.75 | 1.56 | 0.618 | 0.082", "1.00 | 2.08 | 1.098 | 0.000", "1.33 | 2.76 | 1.920 | 0.142", "1.67 | 3.48 | 2.989 | 0.599", "2.03 | 4.22 | (4.101) | 1.396", "2.40 | 5.00 | – | 2.593"]}, "host_crystal": {"primitive_cell_Å": ["4.9192 0.0000 0.0000", "-2.4596 4.2602 0.0000", "0.0000 0.0000 5.4160"], "supercell_matrix": [[-2, 1, 0], [-2, -3, 0], [2, 1, 2]], "nearest_image_Å": 13, "means_over_directions_in_r²SCAN": {"optical_permittivity": 2.4, "static_permittivity": 4.5, "mean_longitudinal_optical_phonon_meV": 124}, "masses_of_one_band_and_valley_in_HSE06": {"electron": {"density_of_states": 0.49, "harmonic_mean": 0.49}, "hole": {"density_of_states": 4.2, "harmonic_mean": 3.0}}}, "notes_on_the_results": {"notes_with_values_in_HSE06_unless_they_name_another_method": ["In the search for starts B_Si–N_O(0) had another spin within 0.1 eV, so its spin is undecided.", "In r²SCAN the search's lowest B_Si–N_O(0) had a net spin of 0 μB, but that method's values here are at HSE06's spin.", "A level that involves a strongly relaxed state can depend on the cell. "]}, "run_times": ["HSE06 relaxation and search for lower electronic states in our DFT code, 3 runs (144 atoms): 23 to 35 s each on one H100.", "HSE06 in our DFT code: both charges' relaxations, the points of both curves, and the searches for lower electronic states (144 atoms): 166 s on one H100.", "HSE06 relaxation of the perfect supercell, and band edges in the primitive cell, in our DFT code (144 atoms): 15 s on one H200.", "HSE06 electron–phonon couplings with the band edges in our DFT code (144 atoms): 132 s on one H100.", "DD-r²SCAN in our DFT code: both charges' relaxations, the points of both curves, and the searches for lower electronic states (144 atoms): 272 s on one H100.", "DD-r²SCAN relaxation of the perfect supercell, and band edges in the primitive cell, in our DFT code (144 atoms): 14 s on one H200.", "HISS in our DFT code: both charges' relaxations, the points of both curves, and the searches for lower electronic states (144 atoms): 355 s on one H100.", "HISS relaxation of the perfect supercell, and band edges in the primitive cell, in our DFT code (144 atoms): 24 s on one H200.", "r²SCAN in our DFT code: both charges' relaxations, the points of both curves, and the searches for lower electronic states (144 atoms): 841 s on 32 vCPUs (AMD EPYC 9755).", "r²SCAN relaxation of the perfect supercell, and band edges in the primitive cell, in our DFT code (144 atoms): 10 s on 32 vCPUs (AMD EPYC)."]}